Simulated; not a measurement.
{"formula": "MnGe2Se4", "space_group": "R-3m", "property": "magnetic ground state among collinear orders", "method": {"name": "r²SCAN+rVV10", "program": "dft", "known_error": "On metals of V to Ni other than oxides and halides in our tests, it told rightly whether a magnet has a net moment or is an antiferromagnet in 82 of 96, made strong magnets' net moments 14% too large on average, and gave moments to 13 of 22 that have no magnetic order. Its competing phases and elements may have used one too. Put on one zero, their energies agreed within 0.13 meV per atom in nine of ten, but about one magnetic run in fifty ended in another state."}, "notes": ["The moments are spins alone, and a site's is that within a sphere whose radius is about 0.4 of its atom's shortest bond.", "A label such as Se1 counts that element's sites, in the structure's order.", "Without a U, r²SCAN+rVV10 can turn an insulating sulfide or selenide with moments into a metal, as r²SCAN did GaV₄S₈ in our tests, though most such metals had no gap in HSE06 either.", "r²SCAN+rVV10 can give a metal moments that are too large, or that the real one lacks, and can choose the wrong order."], "caution": "Some of these results are doubtful; see the notes after them.", "structure": {"cell": {"a": 3.712, "c": 38.363}, "sites": [["Mn", "3a", 0, 0, 0], ["Ge", "6c", 0, 0, 0.2432], ["Se", "6c", 0, 0, 0.1261], ["Se", "6c", 0, 0, 0.3706]], "relaxed_in": "r²SCAN+rVV10", "starting_structure": "a calculated one from the Alexandria database"}, "values": {"magnetic_order": "antiferromagnetic", "kind_of_order_is_decided_in_this_method": true, "net_moment_μB_per_formula_unit": 0.0, "site_moments_μB": {"Mn": [3.85, -3.85], "Se1": [0.03, -0.03], "Se2": [0.13, -0.13, 0.02, -0.02]}, "list_of_orders": [{"order": "the ground state's order (spins opposed in 1/3 of the Mn–Mn pairs at 3.71 Å, 2/3 at 6.42 Å and 1/6 at 13.09 Å)", "energy_meV_per_magnetic_atom": -27}, {"order": "parallel spins", "energy_meV_per_magnetic_atom": 0}, {"order": "spins opposed in none of the Mn–Mn pairs at 3.71 Å, none at 6.42 Å and all at 13.09 Å", "energy_meV_per_magnetic_atom": 1.5}, {"order": "spins opposed in 2/3 of the Mn–Mn pairs at 3.71 Å, 1/3 at 6.42 Å and 1/3 at 13.09 Å", "energy_meV_per_magnetic_atom": 29}]}, "ground_state": {"method": "r²SCAN+rVV10", "program": "dft", "energy_above_hull_meV_per_atom": 32}, "notes_on_the_results": {"notes": ["By their coarse meshes of k-points, the list's energies can be several meV off.", "Spins are opposed in 1/3 of the Mn–Mn pairs at 3.71 Å. The spins form (101) layers 3.2 Å apart, two up and two down.", "This is the lowest state found from ten collinear starts. The list's distances and energies, per Mn, are from rougher runs with fewer k-points, on the structure relaxed from parallel spins. With the two compared states relaxed and with the full k-points, this state lies 45 meV per Mn below parallel spins. The list leaves out further states, from +47 up.", "By our own fit to the orders' energies, the couplings compete. So a non-collinear order, which this search leaves out, is likely to be lower on the undistorted crystal, although this order's distortion can make up for that.", "In its magnetic order, a distortion strains the crystal by up to 0.5% and shifts atoms by up to 0.03 Å, which is averaged out in the structure that is given. Before that averaging, Mn has 6 Se at 2.55 to 2.59 Å."]}}